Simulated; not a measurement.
{"series": "Guests at the coincidence interface of Rh(111) with N-terminated TiN(111)", "what_changes": "the guest", "about": "These values are gathered from the members' own records, and the series may have further members that aren't given here. A pair of members is compared in the methods that have both. The methods disagree on it if two put it in opposite orders, each by more than any stated margin, and it's otherwise too close to tell if one is within that margin. Signs are counted likewise. A percentage is null where the mean size is within the margin. Agreement between methods doesn't show that they're right.", "quantities": [{"quantity": "segregation energy, in eV: the guest's lowest form at the interface less its lowest in the bulk, so negative where it's bound", "methods_and_checks": [{"for": ["H", "B", "C", "N", "O", "F", "Mg", "Al", "Si", "P", "S", "Cl", "Ti", "Ni", "Cu", "Zn", "Ge", "Zr", "Mo", "Ru", "Sn", "Ta", "W"], "about": "r²SCAN relaxations, from a learned potential's search, with the other methods as single points on those structures, scaled to their own lattices. They're at 0 K, with one guest in a small periodic cell. In our tests on 6 cases at interfaces, twice the area moved the lowest segregation energy by 0.04 eV on average (8% of the mean size, and at most 0.11 eV), and the change in the work of separation by 0.07 eV on average (8% of the mean size, and at most 0.18 eV). Harder searches on other potentials found a form over 0.05 eV lower, in the bulk or at the interface, in none of 20 random cases, and on the faces in 4 of 20. None of those tests had a compound wire or SiO2. Too few measurements could be compared to pass or fail our segregation energies at interfaces. Against the only one, a loosely measured enthalpy at Al's interface with Al₂O₃, r²SCAN bound the guest too weakly, by 57% of the measured size."}, {"for": ["Mn", "Co"], "about": "r²SCAN relaxations, from a learned potential's search, with the other methods as single points on those structures, scaled to their own lattices. They're at 0 K, with one guest in a small periodic cell. In our tests on 6 cases at interfaces, twice the area moved the lowest segregation energy by 0.04 eV on average (8% of the mean size, and at most 0.11 eV), and the change in the work of separation by 0.07 eV on average (8% of the mean size, and at most 0.18 eV). Harder searches on other potentials found a form over 0.05 eV lower, in the bulk or at the interface, in none of 20 random cases, and on the faces in 4 of 20. None of those tests had a compound wire or SiO2. Too few measurements could be compared to pass or fail our segregation energies at interfaces. Against the only one, a loosely measured enthalpy at Al's interface with Al₂O₃, r²SCAN bound the guest too weakly, by 57% of the measured size."}], "members": [{"member": "H", "r²SCAN": -0.03, "PBEsol": -0.02, "RPBE": -0.02}, {"member": "B", "r²SCAN": -0.16, "PBEsol": -0.24, "RPBE": -0.17}, {"member": "C", "r²SCAN": -0.14, "PBEsol": -0.11, "RPBE": -0.14}, {"member": "N", "r²SCAN": -0.44, "PBEsol": -0.25, "RPBE": -0.53}, {"member": "O", "r²SCAN": -1.21, "PBEsol": -1.27, "RPBE": -1.31}, {"member": "F", "note": "A form at the interface that relaxed about 0.3 eV lower isn't counted, since in it the materials mixed.", "r²SCAN": -1.72, "PBEsol": -1.63, "RPBE": -1.65}, {"member": "Mg", "r²SCAN": -1.13, "PBEsol": -1.19, "RPBE": -1.05}, {"member": "Al", "r²SCAN": -0.26, "PBEsol": -0.21, "RPBE": -0.21}, {"member": "Si", "r²SCAN": -0.26, "PBEsol": -0.2, "RPBE": -0.21}, {"member": "P", "r²SCAN": -1.02, "PBEsol": -0.56, "RPBE": -1.12}, {"member": "S", "note": "In PBEsol, at the interface, there's no value. Another form or spin state lies over 0.05 eV below r²SCAN's lowest there, in that method.", "r²SCAN": -1.29, "RPBE": -1.3}, {"member": "Cl", "r²SCAN": -1.48, "PBEsol": -1.36, "RPBE": -1.43}, {"member": "Ti", "r²SCAN": -1.24, "PBEsol": -1.46, "RPBE": -1.2}, {"member": "Mn", "r²SCAN": -0.64, "PBEsol": -0.53, "RPBE": -0.5}, {"member": "Co", "note": "In PBEsol, at the interface, there's no value. Another form or spin state lies over 0.05 eV below r²SCAN's lowest there, in that method.", "r²SCAN": -0.42, "RPBE": -0.28}, {"member": "Ni", "r²SCAN": -0.42, "PBEsol": -0.41, "RPBE": -0.37}, {"member": "Cu", "r²SCAN": -0.5, "PBEsol": -0.49, "RPBE": -0.46}, {"member": "Zn", "r²SCAN": -0.37, "PBEsol": -0.39, "RPBE": -0.37}, {"member": "Ge", "r²SCAN": -0.23, "PBEsol": -0.18, "RPBE": -0.19}, {"member": "Zr", "r²SCAN": -1.62, "PBEsol": -1.78, "RPBE": -1.54}, {"member": "Mo", "r²SCAN": -0.47, "PBEsol": -0.73, "RPBE": -0.47}, {"member": "Ru", "r²SCAN": -0.12, "PBEsol": -0.12, "RPBE": -0.1}, {"member": "Sn", "r²SCAN": -0.22, "PBEsol": -0.21, "RPBE": -0.2}, {"member": "Ta", "r²SCAN": -0.96, "PBEsol": -1.2, "RPBE": -0.93}, {"member": "W", "note": "In PBEsol, at the interface, there's no value. Another form or spin state lies over 0.05 eV below r²SCAN's lowest there, in that method.", "r²SCAN": -0.33, "RPBE": -0.28}], "agreement": {"margin": 0.05, "RPBE against r²SCAN": {"on_each_member's_sign": {"agree": 24, "disagree": 0, "too_close_to_tell": 1}, "on_each_pair's_order": {"agree": 267, "disagree": 2, "too_close_to_tell": 31}, "mean_difference": 0.026, "mean_absolute_difference_as_percent_of_the_mean_size": 7.6, "mean_absolute_difference_in_changes_between_members_as_percent_of_their_mean_size": 11.2}, "PBEsol against r²SCAN": {"on_each_member's_sign": {"agree": 21, "disagree": 0, "too_close_to_tell": 1}, "on_each_pair's_order": {"agree": 199, "disagree": 7, "too_close_to_tell": 25}, "mean_difference": 0.00455, "mean_absolute_difference_as_percent_of_the_mean_size": 15.7, "mean_absolute_difference_in_changes_between_members_as_percent_of_their_mean_size": 27.5}}}, {"quantity": "change in the ideal work of separation, in eV for each guest, when the interface is parted into two free faces, with the guest on the face of the wire", "methods_and_checks": [{"for": ["H", "B", "C", "N", "O", "F", "Mg", "Al", "Si", "P", "S", "Cl", "Ti", "Ni", "Cu", "Zn", "Ge", "Zr", "Mo", "Ru", "Sn", "Ta", "W"], "about": "r²SCAN relaxations, from a learned potential's search, with the other methods as single points on those structures, scaled to their own lattices. They're at 0 K, with one guest in a small periodic cell. In our tests on 6 cases at interfaces, twice the area moved the lowest segregation energy by 0.04 eV on average (8% of the mean size, and at most 0.11 eV), and the change in the work of separation by 0.07 eV on average (8% of the mean size, and at most 0.18 eV). Harder searches on other potentials found a form over 0.05 eV lower, in the bulk or at the interface, in none of 20 random cases, and on the faces in 4 of 20. None of those tests had a compound wire or SiO2. This sort missed its lab check, of the sign of a guest's effect on adhesion. With the guest in the lowest form that counted on either face, r²SCAN (in some cases r²SCAN+rVV10) had the right sign in 12 of 13 cases where it lowers a measured adhesion, and in 6 of 11 where it raises one (3 of 11 before we found values on oxides' faces unsound, and stopped counting them). With the guest kept on the wire's face those were 9 of 13 and 9 of 11. Most of the measurements are loose, and a bare face can be far more reactive than a real one."}, {"for": ["Mn", "Co"], "about": "r²SCAN relaxations, from a learned potential's search, with the other methods as single points on those structures, scaled to their own lattices. They're at 0 K, with one guest in a small periodic cell. In our tests on 6 cases at interfaces, twice the area moved the lowest segregation energy by 0.04 eV on average (8% of the mean size, and at most 0.11 eV), and the change in the work of separation by 0.07 eV on average (8% of the mean size, and at most 0.18 eV). Harder searches on other potentials found a form over 0.05 eV lower, in the bulk or at the interface, in none of 20 random cases, and on the faces in 4 of 20. None of those tests had a compound wire or SiO2. This sort missed its lab check, of the sign of a guest's effect on adhesion. With the guest in the lowest form that counted on either face, r²SCAN (in some cases r²SCAN+rVV10) had the right sign in 12 of 13 cases where it lowers a measured adhesion, and in 6 of 11 where it raises one (3 of 11 before we found values on oxides' faces unsound, and stopped counting them). With the guest kept on the wire's face those were 9 of 13 and 9 of 11. Most of the measurements are loose, and a bare face can be far more reactive than a real one."}], "members": [{"member": "H", "note": "In r²SCAN, on the faces, the cell without the guest is magnetic, which may be an artefact.", "r²SCAN": -0.84, "PBEsol": -0.79, "RPBE": -0.74}, {"member": "B", "note": "In r²SCAN, on the faces, the cell without the guest is magnetic, which may be an artefact.", "r²SCAN": -0.18, "PBEsol": -0.1, "RPBE": -0.09}, {"member": "C", "note": "In r²SCAN, on the faces, the cell without the guest is magnetic, which may be an artefact.", "r²SCAN": -0.66, "PBEsol": -0.59, "RPBE": -0.53}, {"member": "N", "note": "In r²SCAN, on the faces, the cell without the guest is magnetic, which may be an artefact.", "r²SCAN": -1.79, "PBEsol": -1.99, "RPBE": -1.65}, {"member": "O", "note": "In r²SCAN, on the faces, the cell without the guest is magnetic, which may be an artefact.", "r²SCAN": -2.02, "PBEsol": -2.31, "RPBE": -1.95}, {"member": "F", "note": "A form at the interface that relaxed about 0.3 eV lower isn't counted, since in it the materials mixed. In r²SCAN, on the faces, the cell without the guest is magnetic, which may be an artefact.", "r²SCAN": -2.01, "PBEsol": -2.33, "RPBE": -1.96}, {"member": "Mg", "note": "In r²SCAN, on the faces, the cell without the guest is magnetic, which may be an artefact.", "r²SCAN": 0.39, "PBEsol": 0.29, "RPBE": 0.41}, {"member": "Al", "note": "In r²SCAN, on the faces, the cell without the guest is magnetic, which may be an artefact.", "r²SCAN": -0.08, "PBEsol": -0.22, "RPBE": -0.04}, {"member": "Si", "note": "In r²SCAN, on the faces, the cell without the guest is magnetic, which may be an artefact.", "r²SCAN": -0.39, "PBEsol": -0.48, "RPBE": -0.36}, {"member": "P", "note": "In r²SCAN, on the faces, the cell without the guest is magnetic, which may be an artefact.", "r²SCAN": -0.88, "PBEsol": -1.18, "RPBE": -0.7}, {"member": "S", "note": "In PBEsol, at the interface, there's no value. Another form or spin state lies over 0.05 eV below r²SCAN's lowest there, in that method. In r²SCAN, on the faces, the cell without the guest is magnetic, which may be an artefact.", "r²SCAN": -2.23, "RPBE": -2.03}, {"member": "Cl", "note": "In r²SCAN, on the faces, the cell without the guest is magnetic, which may be an artefact.", "r²SCAN": -3.51, "PBEsol": -3.56, "RPBE": -3.31}, {"member": "Ti", "note": "In r²SCAN, on the faces, the cell without the guest is magnetic, which may be an artefact.", "r²SCAN": 0.91, "PBEsol": 1.16, "RPBE": 0.91}, {"member": "Mn", "note": "In r²SCAN, on the faces, the cell without the guest is magnetic, which may be an artefact.", "r²SCAN": 0.36, "PBEsol": 0.53, "RPBE": 0.42}, {"member": "Co", "note": "In PBEsol, at the interface, there's no value. Another form or spin state lies over 0.05 eV below r²SCAN's lowest there, in that method. In r²SCAN, on the faces, the cell without the guest is magnetic, which may be an artefact.", "r²SCAN": 0.17, "RPBE": 0.09}, {"member": "Ni", "note": "In r²SCAN, on the faces, the cell without the guest is magnetic, which may be an artefact.", "r²SCAN": 0.2, "PBEsol": 0.32, "RPBE": 0.26}, {"member": "Cu", "note": "In r²SCAN, on the faces, the cell without the guest is magnetic, which may be an artefact.", "r²SCAN": 0.11, "PBEsol": 0.04, "RPBE": 0.06}, {"member": "Zn", "note": "In r²SCAN, on the faces, the cell without the guest is magnetic, which may be an artefact.", "r²SCAN": -0.21, "PBEsol": -0.3, "RPBE": -0.22}, {"member": "Ge", "note": "In r²SCAN, on the faces, the cell without the guest is magnetic, which may be an artefact.", "r²SCAN": -0.8, "PBEsol": -0.9, "RPBE": -0.74}, {"member": "Zr", "note": "In r²SCAN, on the faces, the cell without the guest is magnetic, which may be an artefact.", "r²SCAN": 1.3, "PBEsol": 1.49, "RPBE": 1.26}, {"member": "Mo", "note": "In r²SCAN, on the faces, the cell without the guest is magnetic, which may be an artefact.", "r²SCAN": 0.17, "PBEsol": 0.45, "RPBE": 0.19}, {"member": "Ru", "note": "In r²SCAN, on the faces, the cell without the guest is magnetic, which may be an artefact.", "r²SCAN": 0.01, "PBEsol": 0.02, "RPBE": 0.0}, {"member": "Sn", "note": "In r²SCAN, on the faces, the cell without the guest is magnetic, which may be an artefact.", "r²SCAN": -1.25, "PBEsol": -1.38, "RPBE": -1.14}, {"member": "Ta", "note": "In r²SCAN, on the faces, the cell without the guest is magnetic, which may be an artefact.", "r²SCAN": 0.62, "PBEsol": 0.9, "RPBE": 0.63}, {"member": "W", "note": "In PBEsol, at the interface, there's no value. Another form or spin state lies over 0.05 eV below r²SCAN's lowest there, in that method. In r²SCAN, on the faces, the cell without the guest is magnetic, which may be an artefact.", "r²SCAN": 0.02, "RPBE": 0.0}], "agreement": {"margin": 0.05, "RPBE against r²SCAN": {"on_each_member's_sign": {"agree": 22, "disagree": 0, "too_close_to_tell": 3}, "on_each_pair's_order": {"agree": 286, "disagree": 0, "too_close_to_tell": 14}, "mean_difference": 0.0544, "mean_absolute_difference_as_percent_of_the_mean_size": 8.4, "mean_absolute_difference_in_changes_between_members_as_percent_of_their_mean_size": 7.1}, "PBEsol against r²SCAN": {"on_each_member's_sign": {"agree": 20, "disagree": 0, "too_close_to_tell": 2}, "on_each_pair's_order": {"agree": 221, "disagree": 2, "too_close_to_tell": 8}, "mean_difference": -0.0173, "mean_absolute_difference_as_percent_of_the_mean_size": 18.1, "mean_absolute_difference_in_changes_between_members_as_percent_of_their_mean_size": 17.2}}}, {"quantity": "change in the ideal work of separation, in eV for each guest, when the interface is parted into two free faces, with the guest on the face of the other material", "methods_and_checks": [{"for": ["H", "B", "C", "N", "O", "F", "Mg", "Al", "Si", "P", "S", "Cl", "Ti", "Ni", "Cu", "Zn", "Ge", "Zr", "Mo", "Ru", "Sn", "Ta", "W"], "about": "r²SCAN relaxations, from a learned potential's search, with the other methods as single points on those structures, scaled to their own lattices. They're at 0 K, with one guest in a small periodic cell. In our tests on 6 cases at interfaces, twice the area moved the lowest segregation energy by 0.04 eV on average (8% of the mean size, and at most 0.11 eV), and the change in the work of separation by 0.07 eV on average (8% of the mean size, and at most 0.18 eV). Harder searches on other potentials found a form over 0.05 eV lower, in the bulk or at the interface, in none of 20 random cases, and on the faces in 4 of 20. None of those tests had a compound wire or SiO2. This sort missed its lab check, of the sign of a guest's effect on adhesion. With the guest in the lowest form that counted on either face, r²SCAN (in some cases r²SCAN+rVV10) had the right sign in 12 of 13 cases where it lowers a measured adhesion, and in 6 of 11 where it raises one (3 of 11 before we found values on oxides' faces unsound, and stopped counting them). With the guest kept on the wire's face those were 9 of 13 and 9 of 11. Most of the measurements are loose, and a bare face can be far more reactive than a real one."}, {"for": ["Mn", "Co"], "about": "r²SCAN relaxations, from a learned potential's search, with the other methods as single points on those structures, scaled to their own lattices. They're at 0 K, with one guest in a small periodic cell. In our tests on 6 cases at interfaces, twice the area moved the lowest segregation energy by 0.04 eV on average (8% of the mean size, and at most 0.11 eV), and the change in the work of separation by 0.07 eV on average (8% of the mean size, and at most 0.18 eV). Harder searches on other potentials found a form over 0.05 eV lower, in the bulk or at the interface, in none of 20 random cases, and on the faces in 4 of 20. None of those tests had a compound wire or SiO2. This sort missed its lab check, of the sign of a guest's effect on adhesion. With the guest in the lowest form that counted on either face, r²SCAN (in some cases r²SCAN+rVV10) had the right sign in 12 of 13 cases where it lowers a measured adhesion, and in 6 of 11 where it raises one (3 of 11 before we found values on oxides' faces unsound, and stopped counting them). With the guest kept on the wire's face those were 9 of 13 and 9 of 11. Most of the measurements are loose, and a bare face can be far more reactive than a real one."}], "members": [{"member": "H", "note": "In r²SCAN, on the faces, the cell without the guest is magnetic, which may be an artefact.", "r²SCAN": -1.52, "PBEsol": -1.57, "RPBE": -1.41}, {"member": "B", "note": "In r²SCAN, on the faces, the cell without the guest is magnetic, which may be an artefact.", "r²SCAN": -1.43, "PBEsol": -2.04, "RPBE": -1.19}, {"member": "C", "note": "In r²SCAN, on the faces, the cell without the guest is magnetic, which may be an artefact.", "r²SCAN": -0.07, "PBEsol": -1.04, "RPBE": -0.08}, {"member": "N", "note": "In r²SCAN, on the faces, the cell without the guest is magnetic, which may be an artefact.", "r²SCAN": -0.55, "PBEsol": -1.1, "RPBE": -1.08}, {"member": "O", "note": "In r²SCAN, on the faces, the cell without the guest is magnetic, which may be an artefact.", "r²SCAN": -0.63, "PBEsol": -0.21, "RPBE": -1.04}, {"member": "F", "note": "A form at the interface that relaxed about 0.3 eV lower isn't counted, since in it the materials mixed. In r²SCAN, on the faces, the cell without the guest is magnetic, which may be an artefact.", "r²SCAN": -3.25, "PBEsol": -3.2, "RPBE": -3.4}, {"member": "Mg", "note": "In r²SCAN, on the faces, the cell without the guest is magnetic, which may be an artefact.", "r²SCAN": -0.63, "PBEsol": -0.96, "RPBE": -0.2}, {"member": "Al", "note": "In r²SCAN, on the faces, the cell without the guest is magnetic, which may be an artefact.", "r²SCAN": 0.27, "PBEsol": -0.28, "RPBE": 0.49}, {"member": "Si", "note": "In r²SCAN, on the faces, the cell without the guest is magnetic, which may be an artefact.", "r²SCAN": 0.02, "PBEsol": -0.56, "RPBE": 0.06}, {"member": "P", "note": "In r²SCAN, on the faces, the cell without the guest is magnetic, which may be an artefact.", "r²SCAN": -0.3, "PBEsol": -1.36, "RPBE": -0.1}, {"member": "S", "note": "In PBEsol, at the interface, there's no value. Another form or spin state lies over 0.05 eV below r²SCAN's lowest there, in that method. In r²SCAN, on the faces, the cell without the guest is magnetic, which may be an artefact.", "r²SCAN": 0.72, "RPBE": 0.69}, {"member": "Cl", "note": "In r²SCAN, on the faces, the cell without the guest is magnetic, which may be an artefact.", "r²SCAN": -3.25, "PBEsol": -2.72, "RPBE": -3.32}, {"member": "Ti", "note": "In r²SCAN, on the faces, the cell without the guest is magnetic, which may be an artefact.", "r²SCAN": -0.03, "PBEsol": -0.56, "RPBE": 0.07}, {"member": "Mn", "note": "In r²SCAN, on the faces, the cell without the guest is magnetic, which may be an artefact.", "r²SCAN": -0.08, "PBEsol": -0.2, "RPBE": 0.2}, {"member": "Co", "note": "In PBEsol, at the interface, there's no value. Another form or spin state lies over 0.05 eV below r²SCAN's lowest there, in that method. In r²SCAN, on the faces, the cell without the guest is magnetic, which may be an artefact.", "r²SCAN": -0.36, "RPBE": -0.14}, {"member": "Ni", "note": "In r²SCAN, on the faces, the cell without the guest is magnetic, which may be an artefact.", "r²SCAN": 0.13, "PBEsol": 0.01, "RPBE": 0.38}, {"member": "Cu", "note": "In r²SCAN, on the faces, the cell without the guest is magnetic, which may be an artefact.", "r²SCAN": 0.15, "PBEsol": -0.17, "RPBE": 0.22}, {"member": "Zn", "note": "In r²SCAN, on the faces, the cell without the guest is magnetic, which may be an artefact.", "r²SCAN": 0.4, "PBEsol": -0.01, "RPBE": 0.54}, {"member": "Ge", "note": "In r²SCAN, on the faces, the cell without the guest is magnetic, which may be an artefact.", "r²SCAN": -0.36, "PBEsol": -0.85, "RPBE": -0.34}, {"member": "Zr", "note": "In r²SCAN, on the faces, the cell without the guest is magnetic, which may be an artefact.", "r²SCAN": -0.07, "PBEsol": -0.64, "RPBE": 0.1}, {"member": "Mo", "note": "In r²SCAN, on the faces, the cell without the guest is magnetic, which may be an artefact.", "r²SCAN": 0.84, "PBEsol": 0.42, "RPBE": 0.78}, {"member": "Ru", "note": "In r²SCAN, on the faces, the cell without the guest is magnetic, which may be an artefact.", "r²SCAN": 0.96, "PBEsol": 0.53, "RPBE": 0.94}, {"member": "Sn", "note": "In r²SCAN, on the faces, the cell without the guest is magnetic, which may be an artefact.", "r²SCAN": -0.81, "PBEsol": -1.23, "RPBE": -0.71}, {"member": "Ta", "note": "In r²SCAN, on the faces, the cell without the guest is magnetic, which may be an artefact.", "r²SCAN": 1.02, "PBEsol": 0.42, "RPBE": 0.99}, {"member": "W", "note": "In PBEsol, at the interface, there's no value. Another form or spin state lies over 0.05 eV below r²SCAN's lowest there, in that method. In r²SCAN, on the faces, the cell without the guest is magnetic, which may be an artefact.", "r²SCAN": 1.05, "RPBE": 0.97}], "agreement": {"margin": 0.05, "RPBE against r²SCAN": {"on_each_member's_sign": {"agree": 21, "disagree": 2, "too_close_to_tell": 2}, "on_each_pair's_order": {"agree": 275, "disagree": 5, "too_close_to_tell": 20}, "mean_difference": 0.048, "mean_absolute_difference_as_percent_of_the_mean_size": 21.1, "mean_absolute_difference_in_changes_between_members_as_percent_of_their_mean_size": 19.3}, "PBEsol against r²SCAN": {"on_each_member's_sign": {"agree": 16, "disagree": 2, "too_close_to_tell": 4}, "on_each_pair's_order": {"agree": 195, "disagree": 21, "too_close_to_tell": 15}, "mean_difference": -0.37, "mean_absolute_difference_as_percent_of_the_mean_size": 60.4, "mean_absolute_difference_in_changes_between_members_as_percent_of_their_mean_size": 34.7}}}]}